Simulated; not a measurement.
{"formula": "Ba4CuAu3", "space_group": "Pmm2", "property": "optical response and colour of a metal", "method": {"name": "r²SCAN", "program": "dft", "known_error": "In our tests on 21 metals, its reflectance near 633 nm missed the measured one by 4 percentage points in the median, but by 19 to 28 in copper, TiN and AuAl₂, and in an earlier test by 38 in VN."}, "notes": ["The spectrum is that of independent particles, without local fields or spin–orbit coupling. The free electrons' damping isn't calculated, but taken as 0.1 eV. The transitions between bands are smeared by 0.1 eV, and their lifetimes, which would smooth peaks and dips, are left out.", "A reflectance is a flat surface's at normal incidence, and the colour is that of its mirror reflection in daylight. They and ε are means over polarisations. The film is free-standing and has that mean ε, and the sunlight is AM1.5G. The sphere is far smaller than the wavelength, and a value for a range is a mean over photon energy.", "r²SCAN puts the filled d bands of Au too high, so any transitions from them begin too low, in a true metal by some tenths of an eV.", "The lowest plasmon is taken as the first energy at which ε₁ rises through zero with an ε₂ under 2, or under 5 if that zero is sharp. The strongest peak of energy loss can lie far higher."], "structure": {"cell": {"a": 4.556, "b": 4.808, "c": 12.24}, "sites": [["Ba", "1a", 0, 0, 0], ["Ba", "1b", 0, 0.5, 0.2718], ["Ba", "1c", 0.5, 0, 0.4979], ["Ba", "1d", 0.5, 0.5, 0.7725], ["Cu", "1a", 0, 0, 0.6902], ["Au", "1b", 0, 0.5, 0.5741], ["Au", "1c", 0.5, 0, 0.2141], ["Au", "1d", 0.5, 0.5, 0.0563]], "relaxed_in": "r²SCAN", "starting_structure": "a calculated one from the Alexandria database"}, "values": {"unscreened_plasma_energy_of_free_electrons_eV": 3.64, "least_unscreened_plasma_energy_over_polarisations_eV": 2.67, "polarisation_of_plasmon_and_onset": "along b", "lowest_plasmon_eV": 7.12, "interband_onset_eV": null, "reflectance_percent": {"450 nm": 33, "550 nm": 42, "633 nm": 55, "650 nm": 57}, "permittivity_at_633_nm": {"ε1": -4.9, "ε2": 7.7}, "interband_ε2": {"0.5 eV": 29, "0.75 eV": 24, "1 eV": 18, "1.25 eV": 19, "1.5 eV": 15, "2 eV": 7.1, "3 eV": 5.8, "5 eV": 4.4}, "plasmonic_quality_−ε1/ε2_at_633_nm": 0.64, "colour_CIELAB": {"L*": 72, "a*": 7, "b*": 13, "C*": 15}, "sunlight_absorbed_by_an_opaque_piece_percent": 46, "daylight_through_a_10_nm_film_percent": 53, "width_of_hyperbolic_range_eV": 0.0, "absorption_of_a_small_sphere_in_water_um2_per_um3": {"400 to 700 nm": 34, "700 to 1350 nm": 8.7}, "mean_interband_ε2_from_800_to_2500_nm": 20}, "ground_state": {"method": "r²SCAN", "program": "dft", "energy_above_hull_meV_per_atom": 25, "magnetic_order": "none"}, "notes_on_the_results": {"notes": ["The free electrons' plasma energy is 3.64 eV (3.7 along a, 4.4 along b and 2.7 along c). The plasmon is given for light polarised along b, where the crystal conducts best. That polarisation's ε₁ first rises through zero at 4.11 eV, but with an ε₂ of 4.2 that is too damped to count as a plasmon. With such a loss a zero counts only if its width is under a fifth of its energy, and this one's width is 4.05 eV. The lowest zero that is sharp, or has little loss, is the plasmon at 7.12 eV. By axis, the lowest plasmons are: 7.92 eV (a zero at 2.73 eV is too damped) along a, 7.12 eV (a zero at 4.11 eV is too damped) along b and 7.37 eV (a zero at 1.08 eV is too damped) along c.", "Up to 8 eV, the mean ε₂ of the transitions between bands has a local peak of 5.3 at 4.6 eV. For light polarised along b, the ε₂ of the transitions between bands is already over 1 at 0.3 eV, the lowest energy that is looked at, so no onset is given. A clear window, in which it stays under 1 just above the plasmon, is looked for only where the plasmon lies under 5 eV.", "At 633 nm, depending on the polarisation, it reflects 58% along a, 54% along b and 55% along c, a contrast of 5 points by the unrounded values.", "Between 0.5 and 5 eV, a small sphere of it in water absorbs with its most prominent peak at 3.95 eV, where its cross-section for each volume is 59 μm² per μm³ and ε is −1.6 + 4.1i for the polarisation that absorbs most. By 5 eV that cross-section has risen further, to 71. The sphere's plasmon needs ε₁ near −3.5 and a small ε₂.", "From 2.30 eV to 4.11 eV, ε₁ is negative for one polarisation and positive for another, and that is the widest of several such stretches. But to count as hyperbolic it has to be larger in size than ε₂ in both, and no such range is 0.05 eV wide. Within that stretch it comes nearest at 3.92 eV, where ε is 2.8 + 3.3i along a, −0.56 + 4.0i along b and −1.8 + 4.5i along c."]}, "run_times": {"this_property": ["r²SCAN single point with independent-particle optics (8 atoms, 240 k-points, 120-point k-mesh for the optics, 152 bands, k·p interpolation between the k-points): 2.2 min on 4 vCPUs (AMD EPYC)."]}}